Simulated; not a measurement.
{"formula": "Pd8AuIn2", "space_group": "C2/m", "property": "Bader charges", "method": {"name": "r²SCAN, with Bader's analysis of the density", "program": "our DFT code", "known_error": "In our tests on over 100 crystals, our DFT code's and VASP's mean charges of an element differed by 0.01 e in the median, and by about 0.3 e at most, in perchlorates, where our DFT code's match a calculation with all the electrons."}, "notes": ["Sites are numbered by element in the order of the structure's list, and are given only where an element's atoms differ by 0.05 e or more.", "A Bader charge is not an oxidation state: in a salt it's usually smaller, and in an alloy it also counts how the atoms share the space.", "Our own script averages the atoms' charges, and gives any maximum of the density on a bond between two like atoms of a non-metal or metalloid to those atoms.", "Electrons between the atoms, as in an electride, count as an atom's unless the density has a maximum there.", "The values leave out spin–orbit coupling."], "values": {"mean_charges_e": {"Pd": -0.18, "Au": -0.2, "In": 0.81}, "charges_of_unlike_sites_e": {"Pd1": -0.21, "Pd2": -0.21, "Pd3": -0.21, "Pd4": -0.09}, "mean_basin_volumes_Å3": {"Pd": 16.1, "Au": 17.8, "In": 14.6}}, "structure": {"cell": {"a": 14.166, "b": 4.09, "c": 6.366, "beta": 107.5}, "sites": [["Pd", "4i", 0.0948, 0, 0.4562], ["Pd", "4i", 0.1769, 0, 0.9099], ["Pd", "4i", 0.3575, 0, 0.807], ["Pd", "4i", 0.4599, 0, 0.2744], ["Au", "2a", 0, 0, 0], ["In", "4i", 0.2792, 0, 0.3421]], "relaxed_in": "r²SCAN", "starting_structure": "a calculated one from the Alexandria database"}, "ground_state": {"method": "r²SCAN", "program": "our DFT code", "energy_above_hull_meV_per_atom": 36, "magnetic_order": "none"}, "run_times": {"this_property": ["Our DFT code, r²SCAN single point with Bader charges (11 atoms, 560 k-points): 21 s on 16 vCPUs (AMD EPYC)."]}}